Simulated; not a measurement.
{"formula": "LaAlO3", "space_group": "R-3c", "property": "relaxed structure and ground state", "method": {"name": "revPBE", "program": "dft", "in_general": "The crystal is relaxed with density functional theory in a plane-wave PAW code, using revPBE, a GGA functional, with spin. DFT starts from a learned potential's guess (PET-MAD or PET-OMat) where that lies near the starting structure, and from the starting structure too where the guess goes far. A few collinear magnetic orders are tried wherever a moment survives, and the relaxation keeps the starting symmetry unless such an order lowers it. All this is at 0 K, for perfectly ordered crystals, without zero-point energy, spin–orbit coupling, a Hubbard U or long-range dispersion forces."}, "structure": {"cell": {"a": 5.447, "c": 13.273}, "sites": [["La", "6a", 0, 0, 0.25], ["Al", "6b", 0, 0, 0], ["O", "18e", 0.4581, 0, 0.25]], "relaxed_in": "revPBE", "starting_structure": "a measured one from the Crystallography Open Database", "before_relaxation": {"space_group": "R-3c", "cell": {"a": 5.36, "c": 13.086}, "sites": [["La", "6a", 0, 0, 0.25], ["Al", "6b", 0, 0, 0], ["O", "18e", 0.4719, 0, 0.25]]}}, "values": {"volume_Å3_per_atom": 11.37, "density_g_per_cm3": 6.25, "formation_energy_eV_per_atom": -3.09, "band_gap_eV": 4.08, "least_direct_gap_eV": 4.14, "magnetic_order": "none"}, "measured": ["Measured at an unlisted temperature: a = 5.360 Å and c = 13.086 Å (Journal of Physics: Condensed Matter 12, 349, 2000; COD 1521190). The relaxed volume is 4.8% larger. In the measured cell, the relaxed fractional coordinates put every atom within 0.08 Å of its measured place."], "notes_on_the_results": {"notes": ["Relaxed LaAlO₃: space group R-3c, 10 atoms in the primitive cell, 11.37 Å³ per atom, 6.25 g/cm³", "Neighbours: La has 12 O (3 at 2.50, 6 at 2.72 and 3 at 2.95 Å) [LaO₁₂ cuboctahedron]. Al has 6 O at 1.94 Å [AlO₆ octahedron]. O has 2 Al at 1.94 Å (166° apart) and 4 La (1 at 2.50, 2 at 2.72 and 1 at 2.95 Å). The shortest La–Al distance is 3.32 Å, La–La 3.84 Å and Al–Al 3.84 Å.", "Formation energy: −3.090 eV per atom, from double hcp La (space group P6_3/mmc), fcc Al (space group Fm-3m) and O₂ molecules.", "Magnetism: no moments survive from a start with parallel spins.", "Band gap (revPBE): 4.08 eV, indirect, from the zone-boundary point k = (0, 0.5, 1) to Γ. The least direct gap is 4.14 eV, at Γ. Here k is in the reciprocal axes of the conventional cell."]}, "run_times": {"this_calculation": ["revPBE single point, 2 runs (10 atoms): 3 s (108 k-points, spin-polarised) and 4 s (7×7×7 k-mesh) on 4 vCPUs (AMD EPYC).", "revPBE relaxation (10 atoms, 108 k-points, 7 steps): 4 s on 4 vCPUs (AMD EPYC).", "revPBE single point with band energies, 2 runs (10 atoms, 108 k-points): 3 s (bands at 16 k-points) and 4 s (bands at 66 k-points) on 4 vCPUs (AMD EPYC).", "Together these used 72 vCPU-seconds."]}}